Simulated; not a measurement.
{"formula": "RbAuTe4", "space_group": "C2/c", "property": "Mössbauer parameters", "of": {"nucleus": "197Au"}, "method": {"name": "r²SCAN+rVV10", "program": "dft", "known_error": "Those of linear gold(I) were 11 to 38% too small, and those of square-planar gold(III) up to 1.9 mm/s off, most of all where the measured one is near zero."}, "notes": ["Spin–orbit coupling is left out, which can move the gradients at and beside Au and Te. In our tests it moved some heavy elements' by next to nothing, and Bi's in Bi₂Se₃ by over half.", "The line was fitted to shifts from −1.47 to +2.45 mm/s, so one outside that range may be further off.", "The remaining notes are on the crystal's structure and ground state.", "Without spin–orbit coupling, a narrow gap in r²SCAN+rVV10 of a compound of Sb, Te, Hg or Tl can be too wide as well as too narrow."], "values": {"sites": {"Au": {"isomer_shift_mm_per_s": null, "quadrupole_splitting_mm_per_s": 3.0, "Vzz_1e21_V_per_m2": 28.2, "asymmetry": 0.18, "Vzz_axis": "at 87° to its shortest bond (to Te)"}}}, "structure": {"cell": {"a": 11.748, "b": 7.989, "c": 10.692, "beta": 117.99}, "sites": [["Rb", "4e", 0, 0.3864, 0.25], ["Au", "4a", 0, 0, 0], ["Te", "8f", 0.159, 0.1948, 0.7186], ["Te", "8f", 0.1967, 0.0048, 0.4435]], "relaxed_in": "r²SCAN+rVV10", "starting_structure": "a calculated one from the Alexandria database"}, "ground_state": {"method": "r²SCAN+rVV10", "program": "dft", "energy_above_hull_meV_per_atom": 43, "magnetic_order": "none"}, "notes_on_the_results": {"notes": ["The parameters are for atoms at rest. Velocities are for the γ ray of 77.3 keV. The splitting has the sign of eQVzz, for the ground level's tabulated quadrupole moment Q of +547 mb (Stone, IAEA, INDC(NDS)-0833, 2021).", "At Au the isomer shift comes out as +2.50 mm/s.", "By Löwdin's projections in the DFT code, Au's d orbitals hold 9.58 electrons, and dxy + dx²−y² − (dxz + dyz)/2 − dz² is −0.28, with z along the axis of Vzz. These counts move charge from anions to cations, so they compare only between sites with like neighbours, and to about 0.03 electron. A positive imbalance makes Vzz more positive, but uneven p orbitals, which aren't counted, often outweigh it.", "The isomer shift is against a source in Pt, from the density at the nucleus by a straight line that is fitted to the measured shifts of 12 sites. It misses those by nearly a fifth of their range, so the shift isn't given as a value."]}, "run_times": {"this_property": ["r²SCAN+rVV10 single point with electric field gradients (12 atoms, 96 k-points): 64 s on 4 vCPUs (Intel Xeon).", "r²SCAN+rVV10 single point (12 atoms, 96 k-points): 29 s on 16 vCPUs (Intel Xeon).", "Together these used 12 vCPU-minutes."]}}